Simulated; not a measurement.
{"formula": "RuP3", "space_group": "P-1", "property": "effective masses", "method": {"name": "r²SCAN without spin–orbit coupling or phonons, as the bare bands' conductivity masses, averaged over each edge's carriers at 300 K", "program": "The DFT code and BoltzTraP2 26.3.1", "known_error": "We have no test on the edges of a gap that may lie between d levels, whose masses depend strongly on the functional."}, "notes": ["A carrier's mass is the harmonic mean over directions.", "The distance to the next band is the least at one k-point, among the states within 0.1 eV of the edge.", "Coordinates of k are in the reciprocal axes of the conventional cell.", "The remaining notes are on the crystal's structure and ground state.", "The gap in r²SCAN is typically 20 to 30% too narrow, by our tests."], "structure": {"cell": {"a": 5.895, "b": 5.953, "c": 8.117, "alpha": 68.66, "beta": 70.26, "gamma": 72.78}, "sites": [["Ru", "2i", 0.2232, 0.3664, 0.0437], ["Ru", "2i", 0.2725, 0.0698, 0.6278], ["P", "2i", 0.1604, 0.7815, 0.3424], ["P", "2i", 0.1774, 0.6619, 0.7658], ["P", "2i", 0.1825, 0.0519, 0.9409], ["P", "2i", 0.3068, 0.4714, 0.5521], ["P", "2i", 0.3298, 0.0814, 0.3195], ["P", "2i", 0.3476, 0.6832, 0.0855]], "relaxed_in": "r²SCAN", "starting_structure": "a calculated one from the Materials Project"}, "values": {"electron_mass_mₑ": 0.78, "electron_masses_by_direction_mₑ": {"at 31° from b": 0.54, "at 24° from the normal to the bc plane": 0.64, "at 22° from the normal to the ab plane": 2.2}, "electron_density_of_states_mass_mₑ": 1.4, "effective_density_of_conduction_states_at_300_K_per_cm3": 4.3e+19, "conduction_bottom_at": "near k = (0.17, 0.32, 0.49)", "distance_to_the_next_conduction_band_eV": 0.36, "hole_mass_mₑ": 1.7, "hole_masses_by_direction_mₑ": {"at 23° from a": 0.78, "at 42° from b": 2.9, "at 23° from the normal to the ab plane": 6.2}, "hole_density_of_states_mass_mₑ": 2.2, "effective_density_of_valence_states_at_300_K_per_cm3": 8.1e+19, "valence_top_at": "Γ", "distance_to_the_next_valence_band_eV": 0.18}, "ground_state": {"method": "r²SCAN", "program": "dft", "energy_above_hull_meV_per_atom": 0, "magnetic_order": "none"}, "run_times": {"this_property": ["r²SCAN single point with band energies, 5 runs (16 atoms, 48 k-points): from 12 s (bands at 297 k-points) to 30 s (bands at 320 k-points) on 16 vCPUs (AMD EPYC), summing to 1.7 min.", "r²SCAN single point with band energies (16 atoms, 48 k-points, bands at 1 k-point): 13 s on 4 vCPUs (Intel Xeon).", "BoltzTraP2, band interpolation and Boltzmann transport (16 atoms, 4 bands, 640 irreducible k-points): 8 s on 4 vCPUs (Intel Xeon).", "Together these used 29 vCPU-minutes."]}}